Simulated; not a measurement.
{"formula": "C8H14NO7V", "space_group": "P-1", "property": "electric field gradients and quadrupole couplings", "method": {"name": "r²SCAN+rVV10", "program": "dft", "known_error": "In our tests on 74 crystals, 83 quadrupole couplings of various elements lay typically 10% from the measured ones, and within 25% four times in five, though small ones can be far off."}, "notes": ["The gradients are for atoms at rest. Vzz is the tensor's principal value of largest size. A coupling is the size of eQVzz/h, for the isotope's tabulated quadrupole moment Q (Stone, IAEA, INDC(NDS)-0833, 2021). A site's number counts its element's sites in the structure's order.", "Our tests had no ²H, and no ¹⁴N in a molecule. Where water or a CH₃, NH₃ or NH₄ group turns, a measured coupling is an average, and can be far smaller.", "The remaining notes are on the crystal's structure and ground state.", "In a crystal of molecules, the gap in r²SCAN+rVV10 was typically 35 to 45% narrower than by G₀W₀ in our tests."], "caution": "Some of these results are doubtful; see the notes after them.", "values": {"sites": {"N": {"Vzz_1e21_V_per_m2": 0.3, "asymmetry": 0.63, "isotope": "14N", "quadrupole_coupling_size_MHz": 0.148, "highest_NQR_line_MHz": 0.135}, "H1": {"Vzz_1e21_V_per_m2": 2.75, "asymmetry": 0.07, "isotope": "2H", "quadrupole_coupling_size_MHz": 0.19, "highest_NQR_line_MHz": 0.146}, "H2": {"Vzz_1e21_V_per_m2": 2.63, "asymmetry": 0.1, "isotope": "2H", "quadrupole_coupling_size_MHz": 0.182, "highest_NQR_line_MHz": 0.141}, "H3": {"Vzz_1e21_V_per_m2": 2.69, "asymmetry": 0.1, "isotope": "2H", "quadrupole_coupling_size_MHz": 0.186, "highest_NQR_line_MHz": 0.144}, "H4": {"Vzz_1e21_V_per_m2": 2.73, "asymmetry": 0.07, "isotope": "2H", "quadrupole_coupling_size_MHz": 0.188, "highest_NQR_line_MHz": 0.145}, "H5": {"Vzz_1e21_V_per_m2": 2.76, "asymmetry": 0.08, "isotope": "2H", "quadrupole_coupling_size_MHz": 0.191, "highest_NQR_line_MHz": 0.147}, "H6": {"Vzz_1e21_V_per_m2": 2.72, "asymmetry": 0.07, "isotope": "2H", "quadrupole_coupling_size_MHz": 0.188, "highest_NQR_line_MHz": 0.144}, "H7": {"Vzz_1e21_V_per_m2": 2.51, "asymmetry": 0.06, "isotope": "2H", "quadrupole_coupling_size_MHz": 0.173, "highest_NQR_line_MHz": 0.133}, "H8": {"Vzz_1e21_V_per_m2": 2.67, "asymmetry": 0.09, "isotope": "2H", "quadrupole_coupling_size_MHz": 0.185, "highest_NQR_line_MHz": 0.143}, "H9": {"Vzz_1e21_V_per_m2": 2.62, "asymmetry": 0.08, "isotope": "2H", "quadrupole_coupling_size_MHz": 0.181, "highest_NQR_line_MHz": 0.139}, "H10": {"Vzz_1e21_V_per_m2": 2.7, "asymmetry": 0.08, "isotope": "2H", "quadrupole_coupling_size_MHz": 0.187, "highest_NQR_line_MHz": 0.144}, "H11": {"Vzz_1e21_V_per_m2": 2.72, "asymmetry": 0.08, "isotope": "2H", "quadrupole_coupling_size_MHz": 0.188, "highest_NQR_line_MHz": 0.145}, "H12": {"Vzz_1e21_V_per_m2": 2.68, "asymmetry": 0.08, "isotope": "2H", "quadrupole_coupling_size_MHz": 0.185, "highest_NQR_line_MHz": 0.142}, "H13": {"Vzz_1e21_V_per_m2": 2.69, "asymmetry": 0.09, "isotope": "2H", "quadrupole_coupling_size_MHz": 0.186, "highest_NQR_line_MHz": 0.144}, "H14": {"Vzz_1e21_V_per_m2": 2.6, "asymmetry": 0.06, "isotope": "2H", "quadrupole_coupling_size_MHz": 0.179, "highest_NQR_line_MHz": 0.137}, "V": {"Vzz_1e21_V_per_m2": -5.18, "asymmetry": 0.5, "Vzz_axis": "at 79° to its shortest bond (to O)", "isotope": "51V", "quadrupole_coupling_size_MHz": 6.52, "highest_NQR_line_MHz": 1.36}, "C1": {"Vzz_1e21_V_per_m2": 4.19, "asymmetry": 0.04}, "C2": {"Vzz_1e21_V_per_m2": 4.23, "asymmetry": 0.01}, "C3": {"Vzz_1e21_V_per_m2": 3.92, "asymmetry": 0.12}, "C4": {"Vzz_1e21_V_per_m2": 4.31, "asymmetry": 0.03}, "C5": {"Vzz_1e21_V_per_m2": 3.35, "asymmetry": 0.39}, "C6": {"Vzz_1e21_V_per_m2": 3.72, "asymmetry": 0.67}, "C7": {"Vzz_1e21_V_per_m2": 3.43, "asymmetry": 0.83}, "C8": {"Vzz_1e21_V_per_m2": 3.47, "asymmetry": 0.39}, "O1": {"Vzz_1e21_V_per_m2": 1.3, "asymmetry": 0.85, "isotope": "17O", "quadrupole_coupling_size_MHz": 0.802, "highest_NQR_line_MHz": 0.217}, "O2": {"Vzz_1e21_V_per_m2": 13.8, "asymmetry": 0.51, "isotope": "17O", "quadrupole_coupling_size_MHz": 8.51, "highest_NQR_line_MHz": 2.44}, "O3": {"Vzz_1e21_V_per_m2": -13.1, "asymmetry": 0.15, "isotope": "17O", "quadrupole_coupling_size_MHz": 8.11, "highest_NQR_line_MHz": 2.42}, "O4": {"Vzz_1e21_V_per_m2": -13.0, "asymmetry": 0.03, "isotope": "17O", "quadrupole_coupling_size_MHz": 8.04, "highest_NQR_line_MHz": 2.41}, "O5": {"Vzz_1e21_V_per_m2": 10.7, "asymmetry": 0.61, "isotope": "17O", "quadrupole_coupling_size_MHz": 6.62, "highest_NQR_line_MHz": 1.87}, "O6": {"Vzz_1e21_V_per_m2": 12.6, "asymmetry": 0.45, "isotope": "17O", "quadrupole_coupling_size_MHz": 7.82, "highest_NQR_line_MHz": 2.26}, "O7": {"Vzz_1e21_V_per_m2": 11.4, "asymmetry": 0.49, "isotope": "17O", "quadrupole_coupling_size_MHz": 7.04, "highest_NQR_line_MHz": 2.03}}}, "structure": {"cell": {"a": 7.443, "b": 9.104, "c": 9.796, "alpha": 65.41, "beta": 86.38, "gamma": 67.34}, "sites": [["N", "2i", 0.1354, 0.2448, 0.338], ["H", "2i", -0.0106, 0.7768, 0.4584], ["H", "2i", 0.0471, 0.6631, 0.8608], ["H", "2i", 0.0434, 0.4882, 0.1489], ["H", "2i", 0.072, 0.5601, 0.6055], ["H", "2i", 0.0689, 0.0411, 0.3354], ["H", "2i", 0.1566, 0.7142, 0.616], ["H", "2i", 0.1542, 0.8214, 0.0625], ["H", "2i", 0.2044, 0.3054, 0.1146], ["H", "2i", 0.2584, 0.4059, 0.3661], ["H", "2i", 0.2315, -0.0207, 0.4954], ["H", "2i", 0.3481, 0.1844, 0.506], ["H", "2i", 0.3182, 0.0144, 0.3149], ["H", "2i", 0.4243, 0.233, 0.321], ["H", "2i", 0.4654, 0.5572, 0.1387], ["V", "2i", 0.282, 0.175, 0.8441], ["C", "2i", 0.0337, 0.6976, 0.5791], ["C", "2i", 0.0797, 0.3519, 0.1718], ["C", "2i", 0.1928, 0.0555, 0.3736], ["C", "2i", 0.3046, 0.2688, 0.3862], ["C", "2i", 0.2901, 0.8385, 0.0255], ["C", "2i", 0.3105, 0.8501, 0.8653], ["C", "2i", 0.4448, 0.6851, 0.29], ["C", "2i", 0.4644, 0.6795, 0.1345], ["O", "2i", 0.056, 0.2912, 0.7837], ["O", "2i", 0.2927, 0.9923, 0.0238], ["O", "2i", 0.3081, 0.7365, 0.8309], ["O", "2i", 0.3285, 0.644, 0.3731], ["O", "2i", 0.3325, 0.9926, 0.7719], ["O", "2i", 0.3606, 0.3019, 0.9098], ["O", "2i", 0.4375, 0.2487, 0.6864]], "relaxed_in": "r²SCAN+rVV10", "starting_structure": "a measured one from the Crystallography Open Database"}, "ground_state": {"method": "r²SCAN+rVV10", "program": "dft", "energy_above_hull_meV_per_atom": 175, "magnetic_order": "none"}, "notes_on_the_results": {"notes": ["By Löwdin's projections, V's d orbitals hold 3.23 electrons, and dxy + dx²−y² − (dxz + dyz)/2 − dz² is +0.04, with z along the axis of Vzz. These counts move charge from anions to cations, so they compare only between sites with like neighbours, and to about 0.03 electron. A positive imbalance makes Vzz more positive, but uneven p orbitals, which aren't counted, often outweigh it.", "Where the asymmetry is near 1, Vzz's sign and axis say little.", "The remaining notes are on the crystal's structure and ground state.", "Its volume ends 5% smaller than in the measured structure from which it began. The calculation leaves out thermal and zero-point expansion."]}, "run_times": {"this_property": ["r²SCAN+rVV10 single point with electric field gradients (62 atoms, 80 k-points): 31 s on 16 vCPUs (AMD EPYC).", "r²SCAN+rVV10 single point (62 atoms, 80 k-points): 46 s on 16 vCPUs (AMD EPYC).", "Together these used 21 vCPU-minutes."]}}